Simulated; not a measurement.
{"formula": "CaSc2Po4", "space_group": "P2/m", "property": "band gap", "method": {"name": "HSE06, without phonons or spin–orbit coupling, but for the values that name the coupling", "program": "dft", "known_error": "We have no test against measurement on compounds of Po or At, and in our tests on 56 of Tl, Pb or Bi, HSE06 without spin–orbit coupling missed the measured gap by 0.5 eV on average, and was usually too wide."}, "notes": ["The change that spin–orbit coupling makes to the gap is from HSE06 made self-consistent with it.", "In our tests on 16 gaps under 4 eV, HSE06 with the coupling was 0.2 eV narrower than measured on average, and it can be 1 eV narrower in an ionic crystal.", "The remaining notes are on the crystal's structure and ground state.", "Nearly all the compounds of Po from which the hull is built are copies of like elements' compounds, so a missing competing phase is likelier than usual."], "caution": "Some of these results are doubtful; see the notes after them.", "values": {"band_gap_eV": 0.64, "gap_type": "direct", "valence_top_at": "Γ", "conduction_bottom_at": "Γ", "least_direct_gap_eV": 0.64, "band_gap_with_spin_orbit_eV": 0.0}, "structure": {"cell": {"a": 7.368, "b": 4.31, "c": 7.732, "beta": 107.66}, "sites": [["Ca", "1a", 0, 0, 0], ["Sc", "1f", 0, 0.5, 0.5], ["Sc", "1g", 0.5, 0, 0.5], ["Po", "2m", 0.2489, 0, 0.7334], ["Po", "2n", 0.2667, 0.5, 0.2625]], "relaxed_in": "r²SCAN+rVV10", "starting_structure": "a guess, made by putting other elements into a structure that a learned potential had relaxed, and scaling its cell"}, "ground_state": {"method": "r²SCAN+rVV10", "program": "dft", "energy_above_hull_meV_per_atom": 26, "band_gap_eV": 0.29, "band_gap_with_spin_orbit_eV": 0.0, "magnetic_order": "none"}, "notes_on_the_results": {"notes": ["With the coupling, any gap is under 0.05 eV.", "The remaining notes are on the crystal's structure and ground state.", "Spin–orbit coupling takes the ground state's density of states at the Fermi level from 0.00 to 0.09 per eV per atom."]}, "run_times": {"this_property": ["HSE06 single point with band energies, 6 runs (7 atoms): from 16 s (16 k-points, bands at 1 k-point) to 42 s (72 k-points, bands at 3 k-points) on 16 vCPUs (Intel Xeon), summing to 3.0 min.", "HSE06+SOC single point with band energies, 2 runs (7 atoms, 45 k-points): 5.5 min (bands at 1 k-point) and 9.8 min (bands at 7 k-points) on 32 vCPUs (Intel Xeon).", "Together these used 9.0 vCPU-hours."]}}